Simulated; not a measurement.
{"formula": "CeSF", "space_group": "P4/nmm", "property": "effective masses", "method": {"name": "r²SCAN without spin–orbit coupling or phonons, as the bare bands' conductivity masses, averaged over each edge's carriers at 300 K", "program": "The DFT code and BoltzTraP2 26.3.1"}, "notes": ["A carrier's mass is the harmonic mean over directions.", "The distance to the next band is the least at one k-point, among the states within 0.1 eV of the edge.", "The masses are averaged over magnetic domains.", "A density-of-states mass is that of one band with both spins which would hold as many carriers.", "The moments are held in their order, which a real crystal may have lost at 300 K. Another order, even of nearly the same energy, can halve or double a heavy mass.", "Values are capped at 50 mₑ. A heavier mass is only rough, and the interpolation's noise can make it far too light.", "The remaining notes are on the crystal's structure and ground state.", "r²SCAN leaves the 4f electron of trivalent Ce at the Fermi level, which can make an insulator a metal. A partly filled 4f shell has several states in r²SCAN, and a calculation can end in one that is up to 0.1 eV per atom above the lowest.", "Beside the open 4f shell of trivalent Ce, Eu or Yb, the gap in r²SCAN usually opens at the 4f levels, and was 4 to 8 times too narrow in our tests on five oxides.", "r²SCAN can choose the wrong magnetic order, or give one to a crystal that really has none."], "caution": "Some of these results are doubtful; see the notes after them.", "structure": {"origin_choice": 2, "cell": {"a": 3.993, "c": 6.96}, "sites": [["Ce", "2c", 0.25, 0.25, 0.2303], ["S", "2c", 0.25, 0.25, 0.6501], ["F", "2a", 0.75, 0.25, 0]], "relaxed_in": "r²SCAN", "starting_structure": "a measured one from the Crystallography Open Database"}, "values": {"electron_mass_mₑ": 0.4, "electron_masses_by_direction_mₑ": {"in the ab plane": 0.3, "along c": 1.2}, "electron_density_of_states_mass_mₑ": 0.29, "effective_density_of_conduction_states_at_300_K_per_cm3": 4e+18, "conduction_bottom_at": "Γ", "distance_to_the_next_conduction_band_of_its_spin_eV": 0.51, "distance_to_the_conduction_bottom_of_the_other_spin_eV": 0.22, "hole_mass_mₑ": 3.0, "hole_masses_by_direction_mₑ": {"in the ab plane": 2.0, "along c": "over 50"}, "hole_density_of_states_mass_mₑ": 2.9, "effective_density_of_valence_states_at_300_K_per_cm3": 1.2e+20, "valence_top_at": "Γ", "distance_to_the_next_valence_band_of_its_spin_eV": 0.02, "distance_to_the_valence_top_of_the_other_spin_eV": 1.58}, "ground_state": {"method": "r²SCAN", "program": "dft", "energy_above_hull_meV_per_atom": 0, "magnetic_order": "ferromagnetic", "kind_of_order_is_decided_in_this_method": false}, "notes_on_the_results": {"notes": ["Holes, whose edge lies at Γ: 2.05 mₑ in the ab plane and 62 along c, with a harmonic mean of 3.03. Their density-of-states mass, that of one band with both spins which would hold as many carriers as all their valleys do, is 2.91 mₑ. At the edge's own wavevector, the next band of its spin lies 0.10 eV lower. Among the states within 0.1 eV of the edge, that vertical distance falls to about 0.02 eV. The other spin's edge lies about 1.58 eV lower.", "The gap of these bands, 0.15 eV, is well under HSE06's, 2.02, so a light band's mass is probably too light.", "The conduction band may be cerium's 4f, which r²SCAN misplaces.", "The remaining notes are on the crystal's structure and ground state.", "The magnetic order is undecided, since the lowest states are too close to rank with confidence.", "The gap depends on the order: in r²SCAN and on the same k-points, another state, with opposed spins and no net moment, has a gap that is 0.11 eV wider.", "A distortion to a lower symmetry strains the crystal by up to 0.3%, which is averaged out in the structure that is given."], "on_the_method": {"known_error": "We have no test on magnets or on bands as narrow as its holes', whose masses depend strongly on the functional, and whose real carriers often hop as small polarons."}}, "run_times": {"this_property": ["r²SCAN single point with band energies (6 atoms, 392 k-points, bands at 90 k-points, spin-polarised): 2.3 min on 4 vCPUs (AMD EPYC).", "r²SCAN single point with band energies, 5 runs (6 atoms, 392 k-points, spin-polarised): from 37 s (bands at 129 k-points) to 67 s (bands at 320 k-points) on 16 vCPUs (AMD EPYC), summing to 4.5 min.", "BoltzTraP2, band interpolation and Boltzmann transport (6 atoms, 4 bands, 444 irreducible k-points): 30 s on 4 vCPUs (Intel Xeon).", "Together these used 83 vCPU-minutes."]}}